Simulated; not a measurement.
{"formula": "Sc2Ni4P3", "space_group": "P-62m", "property": "orbital make-up of the electronic states", "method": {"name": "r²SCAN, with Löwdin's projections of the states", "program": "our DFT code", "known_error": "In our tests on 61 crystals, our DFT code and VASP agreed within 0.05 eV on a centre and 1 point on a share nine times in ten, but another choice of orbitals often changes a share by 10 to 60% of itself, and typically moves a centre by 0.1 eV, or by 0.3 for an early metal's d and 0.7 for a metal's p."}, "notes": ["Our DFT code projects the states on free atoms' orbitals, made orthogonal by Löwdin's method, and our own script averages over energy, so counts and shares are approximate.", "A shell's centre is the mean energy of the middle 80% of its filled states, over all its element's atoms, and its marks are the means around their 10% and 90% points. Its count includes its share of the bonds, so a formally empty shell has one too.", "Energies are from the Fermi level, and states are counted down to −12 eV, or −17 for Sc 3d and P 3p. A shell may have gaps between its marks, so its centre is a mean and needn't be a level. Weight in a distant band can pull a mark far out, and the centre too.", "Densities of states are of both spins, and are converged to about 5%, except beside narrow peaks and in dips. Those at the Fermi level are averaged over about 0.1 eV, so beside a steep edge they take in its tail.", "The rest of the states lies in shells that aren't named, such as most elements' outer s, or in no orbital, as between the atoms. Most metals' empty p shells aren't projected on, so their neighbours' counts and shares take in part of that weight.", "The d shell of Sc is wide enough to take in part of the neighbours' states, so its weight in the filled states and at the Fermi level can be too high."], "values": {"filled_shells": {"Sc 3d": {"electrons_per_atom": 2.0, "centre_eV": -2.81, "lower_mark_eV": -8.2, "upper_mark_eV": -0.4}, "Ni 3d": {"electrons_per_atom": 8.9, "centre_eV": -2.46, "lower_mark_eV": -4.6, "upper_mark_eV": -1.0}, "P 3p": {"electrons_per_atom": 4.0, "centre_eV": -4.94, "lower_mark_eV": -6.9, "upper_mark_eV": -1.5}}, "states_at_the_fermi_level_per_eV_per_atom": 0.42, "mean_states_per_eV_per_atom_in_ranges_from_the_fermi_level": {"−1.5 to 0 eV": 0.7, "−0.3 to 0 eV": 0.65, "0 to 0.3 eV": 0.4, "0 to 1.5 eV": 0.35}, "shares_at_the_fermi_level_percent": {"Ni 3d": 57, "P 3p": 19, "Sc 3d": 19, "the rest": 5}, "states_at_the_fermi_level_per_eV_per_atom_of_its_element": {"Sc 3d": 0.35, "Ni 3d": 0.54, "P 3p": 0.24}}, "structure": {"cell": {"a": 12.1, "c": 3.678}, "sites": [["Sc", "2c", "1/3", "2/3", 0], ["Sc", "3f", 0.4401, 0, 0], ["Sc", "3g", 0.8198, 0, 0.5], ["Ni", "1a", 0, 0, 0], ["Ni", "3g", 0.2755, 0, 0.5], ["Ni", "6j", 0.1839, 0.3754, 0], ["Ni", "6k", 0.1243, 0.6408, 0.5], ["P", "3f", 0.1756, 0, 0], ["P", "3f", 0.6509, 0, 0], ["P", "6k", 0.1729, 0.4803, 0.5]], "relaxed_in": "r²SCAN", "starting_structure": "a calculated one from the Materials Cloud three-dimensional crystals database, as copied in the data set Massive Atomic Diversity"}, "ground_state": {"method": "r²SCAN", "program": "our DFT code", "energy_above_hull_meV_per_atom": 0, "magnetic_order": "none"}, "notes_on_the_results": {"notes": ["Within 1.5 eV of the Fermi level the density of states, per eV and atom and averaged over about 0.1 eV, is highest (1.16) at the lower end of that range. Within 1.5 eV of the Fermi level it is lowest (0.21) at +0.80 eV."]}, "run_times": {"this_property": ["Our DFT code, r²SCAN single point with density of states (36 atoms, 160 k-points, 882-point k-mesh for the density of states): 4.0 min on 16 vCPUs (AMD EPYC)."]}}